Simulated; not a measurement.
{"formula": "Ca3MgO4", "space_group": "Cmmm", "property": "Seebeck coefficient against doping and temperature", "of": {"carriers": "electrons"}, "method": {"name": "Boltzmann equation at a constant relaxation time, on HSE06's bands with spin–orbit coupling, as our own script fitted them to its levels and r²SCAN's", "program": "The DFT code and BoltzTraP2 26.3.1", "known_error": "In our only tests with gaps over 1 eV in r²SCAN, on three oxides and TiCoSb, whose gaps reach 2.2 eV, it fell short of all 14 measured coefficients, typically by a third."}, "notes": ["BoltzTraP2 interpolated the bands from 221 k-points that symmetry leaves distinct, and misses further points near the edges by about 1 meV.", "Each mass is that of one parabolic band with as many electrons and the same conductivity or Seebeck coefficient.", "The values without an axis are for grains of all orientations side by side.", "While one sign of carrier conducts, the coefficient depends on how the relaxation time changes with energy, and not on its length. The second set of values has scattering in proportion to the density of states, which in doped crystals missed measurements by more, nearly always falling short, and sometimes had the wrong sign.", "Doping only moves the Fermi level in the static crystal's bands, which is crude at 10²¹ per cm³. Phonon drag and polarons are left out, and whether the crystal can be so doped or so heated isn't calculated.", "The remaining notes are on the crystal's structure and ground state.", "The gap in r²SCAN is typically 20 to 30% too narrow, by our tests."], "structure": {"cell": {"a": 6.602, "b": 9.329, "c": 3.302}, "sites": [["Ca", "2a", 0, 0, 0], ["Ca", "4f", 0.25, 0.25, 0.5], ["Mg", "2b", 0.5, 0, 0], ["O", "4h", 0.2641, 0, 0.5], ["O", "4i", 0, 0.2577, 0]], "relaxed_in": "r²SCAN", "starting_structure": "a calculated one from the Alexandria database"}, "values": {"net_doping_per_cm3": [1e+18, 1e+19, 1e+20, 1e+21], "seebeck_coefficient_microvolt_per_K": {"300 K": [-462, -271, -121, -45], "600 K": [-583, -386, -206, -85], "900 K": [-655, -458, -269, -120]}, "seebeck_coefficient_with_scattering_by_density_of_states_microvolt_per_K": {"300 K": [-383, -194, -68, -23], "600 K": [-495, -300, -132, -44], "900 K": [-564, -368, -185, -68]}, "seebeck_coefficient_by_axis_microvolt_per_K": {"a": {"300 K": [-468, -278, -126, -45], "600 K": [-589, -393, -210, -84], "900 K": [-659, -462, -271, -119]}, "b": {"300 K": [-452, -262, -112, -45], "600 K": [-572, -376, -198, -84], "900 K": [-647, -450, -263, -119]}, "c": {"300 K": [-468, -278, -125, -45], "600 K": [-589, -393, -211, -86], "900 K": [-660, -463, -273, -122]}}, "conductivity_over_relaxation_time_1e18_per_ohm_m_s": {"300 K": [0.045, 0.45, 4.4, 42], "600 K": [0.044, 0.43, 4.3, 42], "900 K": [0.043, 0.43, 4.3, 42]}, "conductivity_over_relaxation_time_by_axis_1e18_per_ohm_m_s": {"a": {"300 K": [0.038, 0.38, 4.0, 40], "600 K": [0.04, 0.4, 4.0, 40], "900 K": [0.04, 0.4, 4.0, 40]}, "b": {"300 K": [0.054, 0.54, 4.8, 42], "600 K": [0.049, 0.48, 4.6, 42], "900 K": [0.046, 0.46, 4.5, 42]}, "c": {"300 K": [0.041, 0.41, 4.3, 43], "600 K": [0.042, 0.42, 4.3, 43], "900 K": [0.043, 0.43, 4.3, 43]}}, "fermi_level_above_the_conduction_band_bottom_eV": {"300 K": [-0.07, 0.0, 0.09, 0.33], "600 K": [-0.2, -0.08, 0.06, 0.32], "900 K": [-0.36, -0.18, 0.01, 0.3]}, "conductivity_mass_in_electron_masses": {"300 K": [0.63, 0.63, 0.65, 0.67], "600 K": [0.65, 0.65, 0.66, 0.67], "900 K": [0.66, 0.66, 0.66, 0.68]}, "seebeck_mass_in_electron_masses": {"300 K": [0.78, 0.81, 0.98, 1.5], "600 K": [1.0, 1.0, 1.1, 1.5], "900 K": [1.2, 1.2, 1.2, 1.5]}, "highest_power_factor_over_relaxation_time_1e10_W_per_m_K2_s": {"300 K": 8.5, "600 K": 30, "900 K": 60}, "doping_at_that_power_factor_per_cm3": {"300 K": 1e+21, "600 K": 1e+21, "900 K": 1e+21}, "seebeck_coefficient_at_that_power_factor_microvolt_per_K": {"300 K": -46, "600 K": -85, "900 K": -120}, "with_a_coefficient_of_at_least_100_microvolt_per_K": {"highest_power_factor_over_relaxation_time_1e10_W_per_m_K2_s": {"300 K": 6.5, "600 K": 29}, "doping_at_that_power_factor_per_cm3": {"300 K": 1e+20, "600 K": 7e+20}, "seebeck_coefficient_at_that_power_factor_microvolt_per_K": {"300 K": -101, "600 K": -100}}, "gap_of_these_bands_eV": 5.6}, "ground_state": {"method": "r²SCAN", "program": "dft", "energy_above_hull_meV_per_atom": 85, "magnetic_order": "none"}, "notes_on_the_results": {"notes": ["The bands are r²SCAN's, corrected by a fit to HSE06's own levels at 64 k-points. Near the edges the fit misses a point that is left out of it by about 3 meV, on average.", "The bands have a gap of 5.60 eV, against a gap of 4.46 eV in r²SCAN with spin–orbit coupling.", "Within 0.3 eV of their bottom, the conduction bands have minima at the zone-boundary point k = (0, 1, 0.5) (one valley), at Γ (one valley, 0.06 eV higher), at the zone-boundary point k = (0, 1, 0.5) (one valley, 0.21 eV higher) and at Γ (one valley, 0.25 eV higher). Here k is in the reciprocal axes of the conventional cell. Valleys with a barrier of under 15 meV between them count as one.", "The highest power factor is sought among the dopings of 10¹⁷ to 10²¹ per cm³ that give the coefficient the carriers' own sign, and leave the Fermi level within 0.5 eV of the gap. At 600 and 900 K it is still rising at one of those limits. At 300 and 600 K its coefficient is under 100 μV/K in size, so the carriers' own conduction of heat would leave a poor thermoelectric."]}, "run_times": {"this_property": ["r²SCAN+SOC single point with band energies, 3 runs (8 atoms, 96 k-points): from 10 s (bands at 74 k-points) to 15 s (bands at 132 k-points) on 16 vCPUs (AMD EPYC), summing to 35 s.", "r²SCAN+SOC single point with band energies (8 atoms, 96 k-points, bands at 16 k-points): 13 s on 4 vCPUs (AMD EPYC).", "Gaussian-process model of a hybrid's correction to the bands, 3 runs: 1 to 2 s each on 4 vCPUs (Intel Xeon), summing to 4 s.", "HSE06+SOC single point with band energies, 2 runs (8 atoms, 54 k-points, light settings): 33 s (bands at 20 k-points) and 40 s (bands at 28 k-points) on 16 vCPUs (AMD EPYC).", "BoltzTraP2, band interpolation and Boltzmann transport (8 atoms, 10 bands, 221 irreducible k-points): 7 s on 4 vCPUs (Intel Xeon).", "BoltzTraP2, band interpolation and search for valleys (8 atoms, 10 bands, 221 irreducible k-points): 3 s on 4 vCPUs (Intel Xeon).", "Together these used 31 vCPU-minutes."]}}